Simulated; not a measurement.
{"series": "on hydroxylated α-Al₂O₃(0001), with 15.3 bridging OH per nm²: first ZrL₄ binds at O–H and loses L as HL; and in this step H₂O replaces the grafted group's L with OH, releasing HL", "what_changes": "the ligand L", "about": "These values are gathered from the members' own records, and the series may have further members that aren't given here. A pair of members is compared in the methods that have both. The methods disagree on it if two put it in opposite orders, each by more than any stated margin, and it's otherwise too close to tell if one is within that margin. Signs are counted likewise. A percentage is null where the mean size is within the margin. Agreement between methods doesn't show that they're right.", "quantities": [{"quantity": "the barrier from the lowest earlier minimum on the surface to the saddle, in eV", "methods_and_checks": ["Plane-wave PAW DFT on slabs in VASP 6.6.1, with no zero-point terms. A learned potential proposed the structures, r²SCAN+rVV10 converged them, and any other method is a single point on those. This sort of step missed our check against measurements. Against 4 measured apparent activation energies, of silanes with silica's OH and of water with Al–CH₃, with zero-point terms added, r²SCAN+rVV10 was off by 0.27 eV on average (31% of their mean size), and too low in 2. On the same structures the error was 0.26 eV (30%) in HSE06-D3(BJ), 0.28 eV (33%) in rev-vdW-DF2, 0.48 eV (56%) in RPBE. Of 5 differences over 0.3 eV between those cases, r²SCAN+rVV10 had the right sign in 3, and was off by 0.45 eV (55%) on average. One reference was measured in supercritical CO₂, and one is our slope through two measured rates. No barrier of a metal precursor, or on a nitride, was checked. As a rough test of energies, one molecule's ligand exchanges in r²SCAN+rVV10 released this share of a whole cycle's measured heat, which includes the film's condensation: 72% for Al₂O₃. These checks, and any counts of repeated searches, are from calculations in our DFT code, another code. On our DFT code's structures for 81 cases, VASP's barriers and energies differed from that code's by a mean 0.016 eV in r²SCAN+rVV10 (1.4% of their mean size), by 0.009 eV or less in HSE06-D3(BJ) and RPBE (under 1%), and by 0.031 eV in rev-vdW-DF2 (3%). In the 38 quickest of 64 cases that were repeated whole, r²SCAN+rVV10's values differed by a median 0.013 eV (1%). But three of those searches ended with another path or site, and had values up to fourfold, or 1.5 eV, apart. RPBE has no dispersion term, so can put a state that dispersion binds, as it does a large adsorbed molecule, far too high. The methods' agreement is therefore also counted without it."], "members": [{"member": "Cl", "r²SCAN+rVV10": 0.78, "HSE06-D3(BJ)": 0.79, "rev-vdW-DF2": 0.73, "RPBE": 0.65}, {"member": "NEtMe", "note": "Only a part of the step has a saddle."}, {"member": "NMe₂", "note": "Its own record lists a doubt. Its barrier is out of a deeper well, in which a bond has already changed.", "r²SCAN+rVV10": 0.46, "HSE06-D3(BJ)": 0.61, "rev-vdW-DF2": 0.5, "RPBE": 0.66}], "agreement": {"margin": 0.03, "all methods but RPBE": {"on_each_member's_sign": {"agree": 2, "disagree": 0}, "on_each_pair's_order": {"agree": 1, "disagree": 0}}, "all methods": {"on_each_member's_sign": {"agree": 2, "disagree": 0}, "on_each_pair's_order": {"agree": 0, "disagree": 0, "too_close_to_tell": 1}}, "HSE06-D3(BJ) against r²SCAN+rVV10": {"on_each_member's_sign": {"agree": 2, "disagree": 0}, "on_each_pair's_order": {"agree": 1, "disagree": 0}, "mean_difference": 0.08, "mean_absolute_difference_as_percent_of_the_mean_size": 12.9, "mean_absolute_difference_in_changes_between_members_as_percent_of_their_mean_size": 43.7}, "rev-vdW-DF2 against r²SCAN+rVV10": {"on_each_member's_sign": {"agree": 2, "disagree": 0}, "on_each_pair's_order": {"agree": 1, "disagree": 0}, "mean_difference": -0.005, "mean_absolute_difference_as_percent_of_the_mean_size": 7.3, "mean_absolute_difference_in_changes_between_members_as_percent_of_their_mean_size": 28.1}, "RPBE against r²SCAN+rVV10": {"on_each_member's_sign": {"agree": 2, "disagree": 0}, "on_each_pair's_order": {"agree": 0, "disagree": 0, "too_close_to_tell": 1}, "mean_difference": 0.035, "mean_absolute_difference_as_percent_of_the_mean_size": 26.6, "mean_absolute_difference_in_changes_between_members_as_percent_of_their_mean_size": 103.1}}}, {"quantity": "the largest rise on the whole way from the reactants to the products, any desorption included, in eV", "methods_and_checks": ["Plane-wave PAW DFT on slabs in VASP 6.6.1, with no zero-point terms. A learned potential proposed the structures, r²SCAN+rVV10 converged them, and any other method is a single point on those. This sort of step missed our check against measurements. Against 4 measured apparent activation energies, of silanes with silica's OH and of water with Al–CH₃, with zero-point terms added, r²SCAN+rVV10 was off by 0.27 eV on average (31% of their mean size), and too low in 2. On the same structures the error was 0.26 eV (30%) in HSE06-D3(BJ), 0.28 eV (33%) in rev-vdW-DF2, 0.48 eV (56%) in RPBE. Of 5 differences over 0.3 eV between those cases, r²SCAN+rVV10 had the right sign in 3, and was off by 0.45 eV (55%) on average. One reference was measured in supercritical CO₂, and one is our slope through two measured rates. No barrier of a metal precursor, or on a nitride, was checked. As a rough test of energies, one molecule's ligand exchanges in r²SCAN+rVV10 released this share of a whole cycle's measured heat, which includes the film's condensation: 72% for Al₂O₃. These checks, and any counts of repeated searches, are from calculations in our DFT code, another code. On our DFT code's structures for 81 cases, VASP's barriers and energies differed from that code's by a mean 0.016 eV in r²SCAN+rVV10 (1.4% of their mean size), by 0.009 eV or less in HSE06-D3(BJ) and RPBE (under 1%), and by 0.031 eV in rev-vdW-DF2 (3%). In the 38 quickest of 64 cases that were repeated whole, r²SCAN+rVV10's values differed by a median 0.013 eV (1%). But three of those searches ended with another path or site, and had values up to fourfold, or 1.5 eV, apart. RPBE has no dispersion term, so can put a state that dispersion binds, as it does a large adsorbed molecule, far too high. The methods' agreement is therefore also counted without it."], "members": [{"member": "Cl", "r²SCAN+rVV10": 1.2, "HSE06-D3(BJ)": 1.22, "rev-vdW-DF2": 1.11, "RPBE": 0.65}, {"member": "NEtMe", "note": "Its value was withheld."}, {"member": "NMe₂", "note": "Its own record lists a doubt. Its barrier is out of a deeper well, in which a bond has already changed.", "r²SCAN+rVV10": 0.54, "HSE06-D3(BJ)": 0.61, "rev-vdW-DF2": 0.5, "RPBE": 0.66}], "agreement": {"margin": 0.03, "all methods but RPBE": {"on_each_member's_sign": {"agree": 2, "disagree": 0}, "on_each_pair's_order": {"agree": 1, "disagree": 0}}, "all methods": {"on_each_member's_sign": {"agree": 2, "disagree": 0}, "on_each_pair's_order": {"agree": 0, "disagree": 0, "too_close_to_tell": 1}}, "HSE06-D3(BJ) against r²SCAN+rVV10": {"on_each_member's_sign": {"agree": 2, "disagree": 0}, "on_each_pair's_order": {"agree": 1, "disagree": 0}, "mean_difference": 0.045, "mean_absolute_difference_as_percent_of_the_mean_size": 5.2, "mean_absolute_difference_in_changes_between_members_as_percent_of_their_mean_size": 7.6}, "rev-vdW-DF2 against r²SCAN+rVV10": {"on_each_member's_sign": {"agree": 2, "disagree": 0}, "on_each_pair's_order": {"agree": 1, "disagree": 0}, "mean_difference": -0.065, "mean_absolute_difference_as_percent_of_the_mean_size": 7.5, "mean_absolute_difference_in_changes_between_members_as_percent_of_their_mean_size": 7.6}, "RPBE against r²SCAN+rVV10": {"on_each_member's_sign": {"agree": 2, "disagree": 0}, "on_each_pair's_order": {"agree": 0, "disagree": 0, "too_close_to_tell": 1}, "mean_difference": -0.215, "mean_absolute_difference_as_percent_of_the_mean_size": 38.5, "mean_absolute_difference_in_changes_between_members_as_percent_of_their_mean_size": 101.5}}}, {"quantity": "the saddle's energy from the gas, in eV", "methods_and_checks": ["Plane-wave PAW DFT on slabs in VASP 6.6.1, with no zero-point terms. A learned potential proposed the structures, r²SCAN+rVV10 converged them, and any other method is a single point on those. This sort of step missed our check against measurements. Against 4 measured apparent activation energies, of silanes with silica's OH and of water with Al–CH₃, with zero-point terms added, r²SCAN+rVV10 was off by 0.27 eV on average (31% of their mean size), and too low in 2. On the same structures the error was 0.26 eV (30%) in HSE06-D3(BJ), 0.28 eV (33%) in rev-vdW-DF2, 0.48 eV (56%) in RPBE. Of 5 differences over 0.3 eV between those cases, r²SCAN+rVV10 had the right sign in 3, and was off by 0.45 eV (55%) on average. One reference was measured in supercritical CO₂, and one is our slope through two measured rates. No barrier of a metal precursor, or on a nitride, was checked. As a rough test of energies, one molecule's ligand exchanges in r²SCAN+rVV10 released this share of a whole cycle's measured heat, which includes the film's condensation: 72% for Al₂O₃. These checks, and any counts of repeated searches, are from calculations in our DFT code, another code. On our DFT code's structures for 81 cases, VASP's barriers and energies differed from that code's by a mean 0.016 eV in r²SCAN+rVV10 (1.4% of their mean size), by 0.009 eV or less in HSE06-D3(BJ) and RPBE (under 1%), and by 0.031 eV in rev-vdW-DF2 (3%). In the 38 quickest of 64 cases that were repeated whole, r²SCAN+rVV10's values differed by a median 0.013 eV (1%). But three of those searches ended with another path or site, and had values up to fourfold, or 1.5 eV, apart. RPBE has no dispersion term, so can put a state that dispersion binds, as it does a large adsorbed molecule, far too high. The methods' agreement is therefore also counted without it."], "members": [{"member": "Cl", "r²SCAN+rVV10": -0.02, "HSE06-D3(BJ)": 0.05, "rev-vdW-DF2": -0.01, "RPBE": 0.32}, {"member": "NEtMe", "note": "Only a part of the step has a saddle."}, {"member": "NMe₂", "note": "Its own record lists a doubt. Its barrier is out of a deeper well, in which a bond has already changed.", "r²SCAN+rVV10": -0.43, "HSE06-D3(BJ)": -0.34, "rev-vdW-DF2": -0.37, "RPBE": 0.17}], "agreement": {"margin": 0.03, "all methods but RPBE": {"on_each_member's_sign": {"agree": 1, "disagree": 0, "too_close_to_tell": 1}, "on_each_pair's_order": {"agree": 1, "disagree": 0}}, "all methods": {"on_each_member's_sign": {"agree": 0, "disagree": 1, "too_close_to_tell": 1}, "on_each_pair's_order": {"agree": 1, "disagree": 0}}, "HSE06-D3(BJ) against r²SCAN+rVV10": {"on_each_member's_sign": {"agree": 1, "disagree": 0, "too_close_to_tell": 1}, "on_each_pair's_order": {"agree": 1, "disagree": 0}, "mean_difference": 0.08, "mean_absolute_difference_as_percent_of_the_mean_size": 35.6, "mean_absolute_difference_in_changes_between_members_as_percent_of_their_mean_size": 4.9}, "rev-vdW-DF2 against r²SCAN+rVV10": {"on_each_member's_sign": {"agree": 1, "disagree": 0, "too_close_to_tell": 1}, "on_each_pair's_order": {"agree": 1, "disagree": 0}, "mean_difference": 0.035, "mean_absolute_difference_as_percent_of_the_mean_size": 15.6, "mean_absolute_difference_in_changes_between_members_as_percent_of_their_mean_size": 12.2}, "RPBE against r²SCAN+rVV10": {"on_each_member's_sign": {"agree": 0, "disagree": 1, "too_close_to_tell": 1}, "on_each_pair's_order": {"agree": 1, "disagree": 0}, "mean_difference": 0.47, "mean_absolute_difference_as_percent_of_the_mean_size": 208.9, "mean_absolute_difference_in_changes_between_members_as_percent_of_their_mean_size": 63.4}}}, {"quantity": "the adsorption energy, in eV", "methods_and_checks": ["Plane-wave PAW DFT on slabs in VASP 6.6.1, with no zero-point terms. A learned potential proposed the structures, r²SCAN+rVV10 converged them, and any other method is a single point on those. This sort of step missed our check against measurements. Against 4 measured apparent activation energies, of silanes with silica's OH and of water with Al–CH₃, with zero-point terms added, r²SCAN+rVV10 was off by 0.27 eV on average (31% of their mean size), and too low in 2. On the same structures the error was 0.26 eV (30%) in HSE06-D3(BJ), 0.28 eV (33%) in rev-vdW-DF2, 0.48 eV (56%) in RPBE. Of 5 differences over 0.3 eV between those cases, r²SCAN+rVV10 had the right sign in 3, and was off by 0.45 eV (55%) on average. One reference was measured in supercritical CO₂, and one is our slope through two measured rates. No barrier of a metal precursor, or on a nitride, was checked. As a rough test of energies, one molecule's ligand exchanges in r²SCAN+rVV10 released this share of a whole cycle's measured heat, which includes the film's condensation: 72% for Al₂O₃. These checks, and any counts of repeated searches, are from calculations in our DFT code, another code. On our DFT code's structures for 81 cases, VASP's barriers and energies differed from that code's by a mean 0.016 eV in r²SCAN+rVV10 (1.4% of their mean size), by 0.009 eV or less in HSE06-D3(BJ) and RPBE (under 1%), and by 0.031 eV in rev-vdW-DF2 (3%). In the 38 quickest of 64 cases that were repeated whole, r²SCAN+rVV10's values differed by a median 0.013 eV (1%). But three of those searches ended with another path or site, and had values up to fourfold, or 1.5 eV, apart. RPBE has no dispersion term, so can put a state that dispersion binds, as it does a large adsorbed molecule, far too high. The methods' agreement is therefore also counted without it."], "members": [{"member": "Cl", "r²SCAN+rVV10": -0.79, "HSE06-D3(BJ)": -0.74, "rev-vdW-DF2": -0.74, "RPBE": -0.33}, {"member": "NEtMe", "note": "Its own record lists a doubt.", "r²SCAN+rVV10": -0.69, "HSE06-D3(BJ)": -0.6, "rev-vdW-DF2": -0.62, "RPBE": -0.13}, {"member": "NMe₂", "note": "Its own record lists a doubt. Its barrier is out of a deeper well, in which a bond has already changed.", "r²SCAN+rVV10": -0.73, "HSE06-D3(BJ)": -0.68, "rev-vdW-DF2": -0.67, "RPBE": -0.15}], "agreement": {"margin": 0.03, "all methods but RPBE": {"on_each_member's_sign": {"agree": 3, "disagree": 0}, "on_each_pair's_order": {"agree": 3, "disagree": 0}}, "all methods": {"on_each_member's_sign": {"agree": 3, "disagree": 0}, "on_each_pair's_order": {"agree": 2, "disagree": 0, "too_close_to_tell": 1}}, "HSE06-D3(BJ) against r²SCAN+rVV10": {"on_each_member's_sign": {"agree": 3, "disagree": 0}, "on_each_pair's_order": {"agree": 3, "disagree": 0}, "mean_difference": 0.0633, "mean_absolute_difference_as_percent_of_the_mean_size": 8.6, "mean_absolute_difference_in_changes_between_members_as_percent_of_their_mean_size": 40.0}, "rev-vdW-DF2 against r²SCAN+rVV10": {"on_each_member's_sign": {"agree": 3, "disagree": 0}, "on_each_pair's_order": {"agree": 3, "disagree": 0}, "mean_difference": 0.06, "mean_absolute_difference_as_percent_of_the_mean_size": 8.1, "mean_absolute_difference_in_changes_between_members_as_percent_of_their_mean_size": 20.0}, "RPBE against r²SCAN+rVV10": {"on_each_member's_sign": {"agree": 3, "disagree": 0}, "on_each_pair's_order": {"agree": 2, "disagree": 0, "too_close_to_tell": 1}, "mean_difference": 0.533, "mean_absolute_difference_as_percent_of_the_mean_size": 72.4, "mean_absolute_difference_in_changes_between_members_as_percent_of_their_mean_size": 120.0}}}, {"quantity": "the reaction energy, in eV", "methods_and_checks": ["Plane-wave PAW DFT on slabs in VASP 6.6.1, with no zero-point terms. A learned potential proposed the structures, r²SCAN+rVV10 converged them, and any other method is a single point on those. This sort of step missed our check against measurements. Against 4 measured apparent activation energies, of silanes with silica's OH and of water with Al–CH₃, with zero-point terms added, r²SCAN+rVV10 was off by 0.27 eV on average (31% of their mean size), and too low in 2. On the same structures the error was 0.26 eV (30%) in HSE06-D3(BJ), 0.28 eV (33%) in rev-vdW-DF2, 0.48 eV (56%) in RPBE. Of 5 differences over 0.3 eV between those cases, r²SCAN+rVV10 had the right sign in 3, and was off by 0.45 eV (55%) on average. One reference was measured in supercritical CO₂, and one is our slope through two measured rates. No barrier of a metal precursor, or on a nitride, was checked. As a rough test of energies, one molecule's ligand exchanges in r²SCAN+rVV10 released this share of a whole cycle's measured heat, which includes the film's condensation: 72% for Al₂O₃. These checks, and any counts of repeated searches, are from calculations in our DFT code, another code. On our DFT code's structures for 81 cases, VASP's barriers and energies differed from that code's by a mean 0.016 eV in r²SCAN+rVV10 (1.4% of their mean size), by 0.009 eV or less in HSE06-D3(BJ) and RPBE (under 1%), and by 0.031 eV in rev-vdW-DF2 (3%). In the 38 quickest of 64 cases that were repeated whole, r²SCAN+rVV10's values differed by a median 0.013 eV (1%). But three of those searches ended with another path or site, and had values up to fourfold, or 1.5 eV, apart. RPBE has no dispersion term, so can put a state that dispersion binds, as it does a large adsorbed molecule, far too high. The methods' agreement is therefore also counted without it."], "members": [{"member": "Cl", "r²SCAN+rVV10": 0.4, "HSE06-D3(BJ)": 0.47, "rev-vdW-DF2": 0.37, "RPBE": 0.31}, {"member": "NEtMe", "note": "Its own record lists a doubt.", "r²SCAN+rVV10": -0.76, "HSE06-D3(BJ)": -0.71, "rev-vdW-DF2": -0.73, "RPBE": -1.42}, {"member": "NMe₂", "note": "Its own record lists a doubt. Its barrier is out of a deeper well, in which a bond has already changed.", "r²SCAN+rVV10": -0.81, "HSE06-D3(BJ)": -0.77, "rev-vdW-DF2": -0.79, "RPBE": -1.23}], "agreement": {"margin": 0.03, "all methods but RPBE": {"on_each_member's_sign": {"agree": 3, "disagree": 0}, "on_each_pair's_order": {"agree": 3, "disagree": 0}}, "all methods": {"on_each_member's_sign": {"agree": 3, "disagree": 0}, "on_each_pair's_order": {"agree": 2, "disagree": 1}}, "HSE06-D3(BJ) against r²SCAN+rVV10": {"on_each_member's_sign": {"agree": 3, "disagree": 0}, "on_each_pair's_order": {"agree": 3, "disagree": 0}, "mean_difference": 0.0533, "mean_absolute_difference_as_percent_of_the_mean_size": 8.1, "mean_absolute_difference_in_changes_between_members_as_percent_of_their_mean_size": 2.5}, "rev-vdW-DF2 against r²SCAN+rVV10": {"on_each_member's_sign": {"agree": 3, "disagree": 0}, "on_each_pair's_order": {"agree": 3, "disagree": 0}, "mean_difference": 0.00667, "mean_absolute_difference_as_percent_of_the_mean_size": 4.1, "mean_absolute_difference_in_changes_between_members_as_percent_of_their_mean_size": 5.0}, "RPBE against r²SCAN+rVV10": {"on_each_member's_sign": {"agree": 3, "disagree": 0}, "on_each_pair's_order": {"agree": 2, "disagree": 1}, "mean_difference": -0.39, "mean_absolute_difference_as_percent_of_the_mean_size": 59.4, "mean_absolute_difference_in_changes_between_members_as_percent_of_their_mean_size": 47.1}}}]}